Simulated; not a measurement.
{"formula": "CsSnI3", "space_group": "Pnma", "property": "relaxed structure and ground state", "method": {"name": "PBE+D3", "program": "dft", "in_general": "The crystal is relaxed with density functional theory in a plane-wave PAW code, using PBE+D3, with spin. That is PBE, a GGA functional, with the D3(BJ) correction for dispersion forces. DFT starts from a learned potential's guess (PET-MAD or PET-OMat) where that lies near the starting structure, and from the starting structure too where the guess goes far. A few collinear magnetic orders are tried wherever a moment survives, and the relaxation keeps the starting symmetry unless such an order lowers it. All this is at 0 K, for perfectly ordered crystals, without zero-point energy, spin–orbit coupling or a Hubbard U.", "caveats": ["Spin–orbit coupling, which is left out, may narrow this gap. In our tests on 207 iodides, pooled over methods from PBE and r²SCAN to hybrids and G₀W₀, it took 0.2 eV off the gap in the median, and up to 0.5.", "Two forms have this group. This is the yellow one, and the black perovskite is calculated apart."]}, "structure": {"cell": {"a": 10.439, "b": 4.708, "c": 17.711}, "sites": [["Cs", "4c", 0.0822, 0.25, 0.1707], ["Sn", "4c", 0.343, 0.25, 0.9392], ["I", "4c", 0.2048, 0.25, 0.789], ["I", "4c", 0.3362, 0.25, 0.4996], ["I", "4c", 0.4666, 0.25, 0.1146]], "relaxed_in": "PBE+D3", "starting_structure": "a measured one from the Crystallography Open Database", "before_relaxation": {"space_group": "Pnma", "cell": {"a": 10.349, "b": 4.763, "c": 17.684}, "sites": [["Cs", "4c", 0.0862, 0.25, 0.1696], ["Sn", "4c", 0.343, 0.25, 0.937], ["I", "4c", 0.204, 0.25, 0.7913], ["I", "4c", 0.3334, 0.25, 0.4993], ["I", "4c", 0.4694, 0.25, 0.1182]]}}, "values": {"volume_Å3_per_atom": 43.52, "density_g_per_cm3": 4.83, "formation_energy_eV_per_atom": -0.972, "band_gap_eV": 2.03, "least_direct_gap_eV": 2.11, "magnetic_order": "none"}, "measured": ["Measured at 300 K: a = 10.349 Å, b = 4.763 Å and c = 17.684 Å (Chung et al., Journal of the American Chemical Society, 2012; COD 4117956). The relaxed volume is 0.1% smaller. In the measured cell, the relaxed fractional coordinates put every atom within 0.07 Å of its measured place."], "notes_on_the_results": {"notes": ["Relaxed CsSnI₃: space group Pnma, 20 atoms in the primitive cell, 43.52 Å³ per atom, 4.83 g/cm³", "Neighbours: Cs has 9 I at 3.86 to 4.13 Å. Sn has 6 I at 3.03 to 3.36 Å [SnI₆ octahedron, uneven bonds, angles 85 to 95°]. I1 has 1 Sn at 3.03 Å and 4 Cs (2 at 3.86 and 2 at 3.88 Å). I2 has 2 Sn at 3.19 Å (95° apart) and 3 Cs (2 at 3.93 and 1 at 3.96 Å). I3 has 3 Sn (2 at 3.22 and 1 at 3.36 Å) and 2 Cs at 3.99 and 4.13 Å.", "Formation energy: −0.972 eV per atom, from bcc Cs (space group Im-3m), white Sn (space group I4_1/amd; PBE+D3 puts this form 49 meV per atom lower than grey Sn) and solid I₂ (space group Cmce).", "Magnetism: no moments survive from a start with parallel spins.", "Band gap (PBE+D3): 2.03 eV, indirect, from a point near k = (0, 0.17, 0) to the zone-boundary point k = (0.5, 0, 0.5). The least direct gap is 2.11 eV, at a point near k = (0.41, 0, 0). Spin–orbit coupling, which is left out, may narrow this gap. In our tests on 207 iodides, pooled over methods from PBE and r²SCAN to hybrids and G₀W₀, it took 0.2 eV off the gap in the median, and up to 0.5. Here k is in the reciprocal axes of the conventional cell."]}, "run_times": {"this_calculation": ["PBE+D3 single point (20 atoms, 12 k-points, spin-polarised): 67 s on 4 vCPUs (Intel Xeon).", "PBE+D3 relaxation (20 atoms, 12 k-points, 6 steps): 91 s on 4 vCPUs (Intel Xeon).", "PBE+D3 relaxation (20 atoms, 48 k-points, 2 steps): 11 s on 16 vCPUs (AMD EPYC).", "PBE+D3 single point with band energies (20 atoms, 12 k-points, bands at 37 k-points): 16 s on 16 vCPUs (AMD EPYC).", "PBE+D3 single point with band energies, 2 runs (20 atoms, 12 k-points): 36 s (bands at 7 k-points) and 50 s (bands at 19 k-points) on 4 vCPUs (Intel Xeon).", "s-dftd3, D3 dispersion energies at several volumes (20 atoms): 2 s on 4 vCPUs (Intel Xeon).", "Together these used 24 vCPU-minutes."]}}